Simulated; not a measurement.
{"formula": "Ba3Hf2O7", "space_group": "I4/mmm", "property": "point defect", "of": {"defect": "interstitial Hf"}, "method": {"name": "r²SCAN supercell at one k-point, searched from several starting structures in PBEsol, relaxed in VASP, given its energies by single points in our DFT code, corrected for its size, and set against HSE06's band edges", "program": "VASP 6.6.1 for the supercells' structures, with our DFT code for their energies, our DFT code for the band edges and the permittivity, and pydefect 0.10.1 for the correction", "known_error": "This sort of defect wasn't checked systematically, but donors' levels deeper than 0.1 eV were 0.4 eV from measured ones on average, and anion vacancies' 0.6 eV; formation energies were 0.5 eV off for Schottky and Frenkel pairs, nearly all in halides, and a like calculation of neutral oxygen vacancies was 0.8 eV off. All those tests but the oxygen vacancies' had VASP's energies for the supercells, and not our DFT code's. The cells weren't relaxed again in our DFT code, which would usually change the energies only slightly."}, "notes": ["Charges from +4 to +2 were calculated, in a supercell of 108 atoms whose images lie 12.5 Å apart. There, at one mean-value k-point, away from Γ, VASP relaxed eight defect structures with PBEsol, and then, with r²SCAN, the best at each charge that the defect held. A relaxation stops, often at its first step in the second functional, once it is predicted to gain under 4 meV more in the first or 8 meV in the second, and that gain is counted. One that runs out of steps may have up to 50 meV left. The size correction (after Kumagai and Oba) uses a static permittivity of 22 to 34 by axis.", "Where Hf has a partly filled d or f shell, its levels are less sure, since r²SCAN misplaces such a shell.", "The remaining notes are on the crystal's structure and ground state.", "The gap in r²SCAN is typically 20 to 30% too narrow, by our tests."], "caution": "Some of these results are doubtful; see the notes after them.", "structure": {"cell": {"a": 4.174, "c": 21.815}, "sites": [["Ba", "2a", 0, 0, 0], ["Ba", "4e", 0, 0, 0.1861], ["Hf", "4e", 0, 0, 0.4032], ["O", "2b", 0, 0, 0.5], ["O", "4e", 0, 0, 0.3078], ["O", "8g", 0, 0.5, 0.0958]], "relaxed_in": "r²SCAN", "starting_structure": "a calculated one from the Materials Project"}, "values": {"host_band_gap_eV": 5.19, "stable_charges": null, "transition_levels": [{"charges": "+4/+3", "above_valence_band_eV": null, "below_conduction_band_eV": null}, {"charges": "+3/+2", "above_valence_band_eV": null, "below_conduction_band_eV": null}, {"charges": "+2/+1", "above_valence_band_eV": null, "below_conduction_band_eV": null}], "formation_energy_with_fermi_level_at_valence_band_top_eV": {"+4": -9.48, "+3": null, "+2": -0.28, "+1": null}, "formation_energy_with_fermi_level_in_mid_gap_eV": 0.89, "growth_for_these_energies": {"favours_the_defect": "most", "chemical_potentials_from_elements_at_0_K_eV": {"Hf": -1.16}, "in_equilibrium_with": ["elemental Ba", "solid Ba₄Hf₃O₁₀ from the Materials Project"]}, "opposite_growth": {"chemical_potentials_from_elements_at_0_K_eV": {"Hf": -10.44}, "in_equilibrium_with": ["O₂ gas at 1000 K and 1 bar", "solid Ba₂HfO₄ from the Materials Project"], "adds_to_formation_energy_eV": 9.28}, "unpaired_electrons": {"+4": 0, "+3": 1, "+2": 0}}, "ground_state": {"method": "r²SCAN", "program": "our DFT code", "energy_above_hull_meV_per_atom": 0, "magnetic_order": "none"}, "notes_on_the_results": {"notes": ["Aligned by the mean electrostatic potential, HSE06's valence-band top lies 0.71 eV below r²SCAN's, and its conduction-band bottom 0.33 eV above r²SCAN's, whose gap is 4.14 eV with the supercell's settings. These values leave out spin–orbit coupling, which narrows the ground state's gap by 0.04 eV. Unless it is said below, a deep level stays put while those edges move, so its depth changes by that edge's shift.", "The formation energies and levels are from single points in our DFT code with r²SCAN, at the same k-point, on the structures that VASP relaxed: the perfect cell's and the defect's at charges of +4, +3 and +2, and also as the trapped electron distorts it. The elements' energies are our DFT code's too, as the chemical potentials are. The structures, the spins, the orbitals that decide which states count, the band masses and the relaxation that follows a capture are VASP's. So are r²SCAN's own gap and band edges above.", "The charges' crossing (+4/+2) lies 4.60 eV above the valence-band top. The level (+2/+1) isn't settled: at a charge of +1, its electron might trap itself in so polar a crystal, and no distortion that would trap it was calculated. It isn't known whether the defect can turn negative.", "At a charge of +4, it has 4 O at 1.96 Å. At a charge of +2, it has 4 O at 2.03 Å, and 2 Ba atoms have moved 0.8 Å away from it. At a charge of +3 the defect has the localised electron. 48% of its orbital is on one Hf, with 17% in all on two Ba nearby. The Hf's 4 bonds to O, of 1.96 Å, lengthen by 0.06 Å. The Hf moves 0.20 Å relative to those neighbours.", "From its element at 0 K, whatever else that would form, it costs 1.16 eV less.", "The following capture's numbers are only for information, and aren't settled, since the energy of one of its two charges isn't. At a charge of +3 the defect can capture a hole from the valence-band top, which frees 4.30 eV. The atoms then move, by 3.9 amu^½ Å in mass-weighted distance, and give 1.21 eV to phonons, so the emission peaks at 3.09 eV. Of that relaxation, 0.26 eV is the correction for the cell's size, mostly for the ions' polarisation beyond it. The motion and its forces are only those within the cell. By the forces that set off that motion, the phonons' mean energy is 50 meV, and so the Huang–Rhys factor is 24. That makes the band 0.58 eV wide at half its height in the cold, and 0.67 eV at 300 K. The two states' parabolas cross 2.0 eV up, which is the classical barrier to capture without light. Any error in HSE06's gap passes into these energies.", "These further numbers aren't settled. With a calculated band mass of 0.51 free-electron masses, a hydrogen-like model would bind the electron at a charge of +1 by roughly 0.032 eV.", "At a charge of +3 the electron is loosely trapped. In our tests such ones came out up to 1.1 eV deeper than in HSE06, so that charge's energy and levels aren't settled. Whether a charge more negative than +1 is stable isn't known, since that turns on an energy that this method can't give.", "These numbers aren't settled, and are only for information. The charges that came out stable are +4, +3, +2, +1 and 0. With the Fermi level at the valence-band top, the formation energy came out at −5.18 eV at a charge of +3, 4.87 eV or less at +1 and 10.05 eV or less at 0. A bound isn't a run's energy, but that of the next charge with a weakly bound carrier added. A localised carrier's energy is from an orbital of the distorted cell without it, and moves with its band edge from r²SCAN to HSE06. Counted from the valence-band top, the runs put the level (+4/+3) at 4.30 eV and the level (+3/+2) at 4.90 eV.", "O₂ is taken as no richer than at 1000 K and 1 bar, and all else is at 0 K. With the Fermi level less than 2.37 eV above the valence-band top its energy is below zero, so it would form until it had pushed the Fermi level back.", "Each charge's spin was chosen at a k-point that splits degenerate levels, and in PBEsol unless another came close there, so a higher one may be the true one. Only its likeliest places were calculated, so a lower one may have been missed. Only the nearest neighbours are listed, so longer bonds may be left out. HSE06 often makes so wide a gap too narrow, by a few tenths of an eV or, in the widest, by over 2 eV, so levels may lie further from one edge or both than is given, and one just inside the true gap may be missed. The edges' error also passes into the formation energies of charged states, and of those with a shallow or localised carrier."]}, "run_times": {"this_property": ["Our DFT code, r²SCAN single point, 6 runs: from 14 s (12 atoms, 64 k-points) to 2.2 min (109 atoms, 1 k-point, spin-polarised, charged cell) on 4 vCPUs, summing to 7.7 min.", "Our DFT code, HSE06 single point with band energies (12 atoms, 25 k-points, bands at 5 k-points): 24 s on 16 vCPUs (AMD EPYC).", "Our DFT code, r²SCAN single point with band energies (12 atoms, 147 k-points, bands at 4 k-points): 14 s on 4 vCPUs (Intel Xeon Platinum 8488C).", "Our DFT code, r²SCAN DFPT Γ-point phonons, permittivity and Born charges with their ground state (12 atoms, 64 k-points, further k-points of its own for the field's response): 27 s on 16 vCPUs (Intel Xeon).", "pydefect, finite-size charge corrections, 18 runs: 2 to 5 s each on 4 vCPUs, summing to 47 s.", "Our DFT code, r²SCAN single point with band energies (12 atoms, 147 k-points, bands at 19 k-points): 28 s on 4 vCPUs (Intel Xeon).", "Its runs, timed or not, include those on the perfect crystal, and any on an element, but not those behind its hull of competing phases."]}}